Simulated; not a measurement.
{"formula": "Sc5RuGa4", "space_group": "P4/mmm", "property": "electric field gradients and quadrupole couplings", "method": {"name": "r²SCAN", "program": "dft", "known_error": "In our tests on 74 crystals, 83 quadrupole couplings of various elements lay typically 10% from the measured ones, and within 25% four times in five, though small ones can be far off."}, "notes": ["The gradients are for atoms at rest. Vzz is the tensor's principal value of largest size. A coupling is the size of eQVzz/h, for the isotope's tabulated quadrupole moment Q (Stone, IAEA, INDC(NDS)-0833, 2021). A site's number counts its element's sites in the structure's order."], "caution": "Some of these results are doubtful; see the notes after them.", "values": {"sites": {"Sc1": {"Vzz_1e21_V_per_m2": 0.01}, "Sc2": {"Vzz_1e21_V_per_m2": 0.12, "asymmetry": 0.0, "isotope": "45Sc", "quadrupole_coupling_size_MHz": 0.626, "highest_NQR_line_MHz": 0.134}, "Sc3": {"Vzz_1e21_V_per_m2": 0.75, "asymmetry": 0.0, "isotope": "45Sc", "quadrupole_coupling_size_MHz": 3.99, "highest_NQR_line_MHz": 0.854}, "Ru": {"Vzz_1e21_V_per_m2": 3.64, "asymmetry": 0.0, "isotope": "101Ru", "quadrupole_coupling_size_MHz": 40.5, "highest_NQR_line_MHz": 12.2}, "Ga1": {"Vzz_1e21_V_per_m2": -1.75, "asymmetry": 0.0, "Vzz_axis": "along c", "isotope": "69Ga", "quadrupole_coupling_size_MHz": 7.23, "highest_NQR_line_MHz": 3.62}, "Ga2": {"Vzz_1e21_V_per_m2": -1.38, "asymmetry": 0.0, "Vzz_axis": "along c (towards a neighbouring Ru)", "isotope": "69Ga", "quadrupole_coupling_size_MHz": 5.7, "highest_NQR_line_MHz": 2.85}}}, "structure": {"cell": {"a": 3.294, "c": 16.748}, "sites": [["Sc", "1a", 0, 0, 0], ["Sc", "2g", 0, 0, 0.2065], ["Sc", "2g", 0, 0, 0.4102], ["Ru", "1d", 0.5, 0.5, 0.5], ["Ga", "2h", 0.5, 0.5, 0.1036], ["Ga", "2h", 0.5, 0.5, 0.31]], "relaxed_in": "r²SCAN", "starting_structure": "a calculated one from the Alexandria database"}, "ground_state": {"method": "r²SCAN", "program": "dft", "energy_above_hull_meV_per_atom": 20, "magnetic_order": "none"}, "notes_on_the_results": {"notes": ["By Löwdin's projections, Ga1's p orbital along the axis of Vzz holds 0.87 electrons, and the two across it 0.82 each on average; Ga2's p orbital along the axis of Vzz holds 0.90 electrons, and the two across it 0.83 each on average. These counts move charge from anions to cations, so they compare only between sites with like neighbours, and to about 0.03 electron. In our tests an imbalance of under 0.2 electron followed the gradient poorly.", "At Sc1, Sc2, Sc3 and Ru, a coarser mesh of k-points may change the gradient by up to a quarter, or by 0.04 × 10²¹ V/m² where it is small.", "At Sc1 the asymmetry comes out as 0.00, and 45Sc's coupling and highest NQR line as 0.06 and 0.013 MHz. Only Vzz is given as a value, and it shows only that the gradient is near zero, since in a metal so small a one may be mostly the k-mesh's noise."]}, "run_times": {"this_property": ["r²SCAN single point with electric field gradients (10 atoms, 2,166 k-points): 18 s on 16 vCPUs (AMD EPYC).", "r²SCAN single point with electric field gradients (10 atoms, 1,024 k-points): 32 s on 4 vCPUs (AMD EPYC).", "r²SCAN single point (10 atoms, 484 k-points): 22 s on 4 vCPUs (AMD EPYC).", "Together these used 8.4 vCPU-minutes."]}}